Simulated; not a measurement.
{"formula": "Rb3Sc(OH)6", "space_group": "R-3c", "property": "electric field gradients and quadrupole couplings", "method": {"name": "r²SCAN", "program": "dft", "known_error": "In our tests on 74 crystals, 83 quadrupole couplings of various elements lay typically 10% from the measured ones, and within 25% four times in five, though small ones can be far off."}, "notes": ["The gradients are for atoms at rest. Vzz is the tensor's principal value of largest size. A coupling is the size of eQVzz/h, for the isotope's tabulated quadrupole moment Q (Stone, IAEA, INDC(NDS)-0833, 2021).", "Our tests had no ²H. Where water or a CH₃, NH₃ or NH₄ group turns, a measured coupling is an average, and can be far smaller.", "The remaining notes are on the crystal's structure and ground state.", "The gap in r²SCAN is typically 20 to 30% too narrow, by our tests."], "values": {"sites": {"Rb": {"Vzz_1e21_V_per_m2": 6.41, "asymmetry": 0.62, "isotope": "87Rb", "quadrupole_coupling_size_MHz": 20.7, "highest_NQR_line_MHz": 11.0}, "Sc": {"Vzz_1e21_V_per_m2": -0.78, "asymmetry": 0.0, "Vzz_axis": "along c", "isotope": "45Sc", "quadrupole_coupling_size_MHz": 4.16, "highest_NQR_line_MHz": 0.892}, "O": {"Vzz_1e21_V_per_m2": 14.0, "asymmetry": 0.02, "isotope": "17O", "quadrupole_coupling_size_MHz": 8.67, "highest_NQR_line_MHz": 2.6}, "H": {"Vzz_1e21_V_per_m2": 4.66, "asymmetry": 0.01, "isotope": "2H", "quadrupole_coupling_size_MHz": 0.322, "highest_NQR_line_MHz": 0.242}}}, "structure": {"cell": {"a": 11.376, "c": 11.408}, "sites": [["Rb", "18e", 0.3792, 0, 0.25], ["Sc", "6b", 0, 0, 0], ["O", "36f", 0.0162, 0.1603, 0.3913], ["H", "36f", 0.0563, 0.158, 0.3177]], "relaxed_in": "r²SCAN", "starting_structure": "a calculated one from the Materials Project"}, "ground_state": {"method": "r²SCAN", "program": "dft", "energy_above_hull_meV_per_atom": 10, "magnetic_order": "none"}, "run_times": {"this_property": ["r²SCAN single point with electric field gradients (32 atoms, 100 k-points): 7 s on 16 vCPUs (AMD EPYC)."]}}